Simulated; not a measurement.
{"formula": "MoMn5", "space_group": "F-43m", "property": "Bader charges", "method": {"name": "r²SCAN, with Bader's analysis of the density", "program": "our DFT code", "known_error": "In our tests on over 100 crystals, our DFT code's and VASP's mean charges of an element differed by 0.01 e in the median, and by about 0.3 e at most, in perchlorates, where our DFT code's match a calculation with all the electrons."}, "notes": ["Sites are numbered by element in the order of the structure's list, and are given only where an element's atoms differ by 0.05 e or more.", "A Bader charge is not an oxidation state: in a salt it's usually smaller, and in an alloy it also counts how the atoms share the space.", "Our own script averages the atoms' charges, and gives any maximum of the density on a bond between two like atoms of a non-metal or metalloid to those atoms.", "Electrons between the atoms, as in an electride, count as an atom's unless the density has a maximum there.", "The remaining notes are on the crystal's structure and ground state.", "r²SCAN can give a metal moments that are too large, or that the real one lacks, and can choose the wrong order.", "r²SCAN's large moments on Mn made several metals' volumes over 5% too large in our tests."], "caution": "The crystal's structure or ground state is in some doubt; see the notes after the results.", "values": {"mean_charges_e": {"Mo": 0.12, "Mn": -0.02}, "charges_of_unlike_sites_e": {"Mn1": 0.44, "Mn2": -0.14}, "mean_basin_volumes_Å3": {"Mo": 16.8, "Mn": 12.2}}, "structure": {"cell": {"a": 6.781}, "sites": [["Mo", "4a", 0, 0, 0], ["Mn", "4c", 0.25, 0.25, 0.25], ["Mn", "16e", 0.6232, 0.6232, 0.6232]], "relaxed_in": "r²SCAN", "starting_structure": "a calculated one from the Alexandria database"}, "ground_state": {"method": "r²SCAN", "program": "our DFT code", "energy_above_hull_meV_per_atom": 145, "magnetic_order": "antiferromagnetic"}, "notes_on_the_results": {"notes": ["The remaining notes are on the crystal's structure and ground state.", "In its magnetic order, a distortion strains the crystal by up to 1.2% and shifts atoms by up to 0.04 Å, which is averaged out in the structure that is given."]}, "run_times": {"this_property": ["Our DFT code, r²SCAN single point with Bader charges (12 atoms, 576 k-points, spin-polarised): 57 s on 16 vCPUs (AMD EPYC)."]}}